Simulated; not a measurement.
{"formula": "YPtAsO", "space_group": "P4/nmm", "property": "electric field gradients and quadrupole couplings", "method": {"name": "r²SCAN", "program": "dft", "known_error": "In our tests on 74 crystals, 83 quadrupole couplings of various elements lay typically 10% from the measured ones, and within 25% four times in five, though small ones can be far off."}, "notes": ["The gradients are for atoms at rest. Vzz is the tensor's principal value of largest size. A coupling is the size of eQVzz/h, for the isotope's tabulated quadrupole moment Q (Stone, IAEA, INDC(NDS)-0833, 2021).", "Spin–orbit coupling is left out, which can move the gradients at and beside Pt. In our tests it moved some heavy elements' by next to nothing, and Bi's in Bi₂Se₃ by over half."], "caution": "Some of these results are doubtful; see the notes after them.", "values": {"sites": {"Y": {"Vzz_1e21_V_per_m2": 9.22, "asymmetry": 0.0}, "Pt": {"Vzz_1e21_V_per_m2": null}, "As": {"Vzz_1e21_V_per_m2": -1.38, "asymmetry": 0.0, "Vzz_axis": "along c", "isotope": "75As", "quadrupole_coupling_size_MHz": 10.4, "highest_NQR_line_MHz": 5.18}, "O": {"Vzz_1e21_V_per_m2": -0.14, "asymmetry": 0.0, "isotope": "17O", "quadrupole_coupling_size_MHz": 0.084, "highest_NQR_line_MHz": 0.025}}}, "structure": {"origin_choice": 2, "cell": {"a": 4.128, "c": 7.922}, "sites": [["Y", "2c", 0.25, 0.25, 0.3744], ["Pt", "2a", 0.75, 0.25, 0], ["As", "2c", 0.25, 0.25, 0.824], ["O", "2b", 0.75, 0.25, 0.5]], "relaxed_in": "r²SCAN", "starting_structure": "a guess, made by putting other elements into a known structure and scaling its cell"}, "ground_state": {"method": "r²SCAN", "program": "dft", "energy_above_hull_meV_per_atom": 190, "magnetic_order": "none"}, "notes_on_the_results": {"notes": ["In 10²¹ V/m², Vzz comes out as +9.84 (asymmetry 0.00) at Pt. That isn't given as a value, since it's what is left of large parts that cancel, on which our codes have disagreed.", "By Löwdin's projections, As's p orbital along the axis of Vzz holds 1.19 electrons, and the two across it 1.23 each on average. These counts move charge from anions to cations, so they compare only between sites with like neighbours, and to about 0.03 electron. In our tests an imbalance of under 0.2 electron followed the gradient poorly.", "At Y and O, a coarser mesh of k-points may change the gradient by up to a quarter, or by 0.04 × 10²¹ V/m² where it is small."]}, "run_times": {"this_property": ["r²SCAN single point with electric field gradients (8 atoms, 2,744 k-points): 11 s on 16 vCPUs (AMD EPYC).", "r²SCAN single point with electric field gradients (8 atoms, 1,352 k-points): 19 s on 4 vCPUs (AMD EPYC).", "r²SCAN single point (8 atoms, 648 k-points): 18 s on 4 vCPUs (AMD EPYC).", "Together these used 5.4 vCPU-minutes."]}}